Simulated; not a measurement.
{"formula": "Mn7SiO12", "space_group": "I4_1/acd", "property": "relaxed structure and ground state", "method": {"name": "optB88-vdW", "program": "VASP 6.6.1", "in_general": "The crystal is relaxed with density functional theory in VASP, a plane-wave PAW code, using optB88-vdW, a nonlocal van der Waals functional, with spin. DFT starts from a learned potential's guess (PET-MAD or PET-OMat) where that lies near the starting structure, and from the starting structure too where the guess goes far. A few collinear magnetic orders are tried wherever a moment survives, and the relaxation keeps the starting symmetry unless such an order lowers it. All this is at 0 K, for perfectly ordered crystals, without zero-point energy, spin–orbit coupling or a Hubbard U. VASP gives the energies, forces and stresses, and our own optimiser moves the atoms and the cell, with the stress corrected for the finite cutoff.", "caveats": ["This functional's exchange is a GGA's, which makes a magnetic insulator's gap far too narrow, or closes it. In our test rev-vdW-DF2 gave NiCl₂ 1.0 eV, where HSE06 gave 4.2."]}, "notes": ["This functional's exchange is a GGA's, which makes a magnetic insulator's gap far too narrow, or closes it. In our test rev-vdW-DF2 gave NiCl₂ 1.0 eV, where HSE06 gave 4.2."], "structure": {"origin_choice": 2, "cell": {"a": 9.488, "c": 18.667}, "sites": [["Mn", "8b", 0, 0.25, 0.125], ["Mn", "16c", 0, 0, 0], ["Mn", "16e", 0.0358, 0, 0.25], ["Mn", "16f", 0.2309, 0.4809, 0.125], ["Si", "8a", 0, 0.25, 0.375], ["O", "32g", 0.0737, 0.1306, 0.9257], ["O", "32g", 0.097, 0.1023, 0.6934], ["O", "32g", 0.1474, 0.0682, 0.0563]], "relaxed_in": "optB88-vdW", "starting_structure": "a measured one from the Crystallography Open Database", "before_relaxation": {"space_group": "I4_1/acd", "origin_choice": 2, "cell": {"a": 9.427, "c": 18.695}, "sites": [["Mn", "8b", 0, 0.25, 0.125], ["Mn", "16c", 0, 0, 0], ["Mn", "16e", 0.0337, 0, 0.25], ["Mn", "16f", 0.2326, 0.4826, 0.125], ["Si", "8a", 0, 0.25, 0.375], ["O", "32g", 0.078, 0.134, 0.9254], ["O", "32g", 0.105, 0.1003, 0.6961], ["O", "32g", 0.1452, 0.0734, 0.0568]]}}, "values": {"volume_Å3_per_atom": 10.5, "density_g_per_cm3": 4.78, "formation_energy_eV_per_atom": -2.041, "band_gap_eV": 0.16, "least_direct_gap_eV": 0.17, "magnetic_order": "antiferromagnetic", "net_spin_moment_μB_per_formula_unit": 0.0, "largest_atomic_spin_moment_μB": 3.88}, "measured": ["Measured at an unlisted temperature: a = 9.427 Å and c = 18.695 Å (Miletich et al., Physics and Chemistry of Minerals, 1998; COD 9006542). The relaxed volume is 1.1% larger. In the measured cell, the relaxed fractional coordinates put every atom within 0.10 Å of its measured place."], "notes_on_the_results": {"notes": ["Relaxed Mn₇SiO₁₂: space group I4_1/acd, 80 atoms in the primitive cell, 10.50 Å³ per atom, 4.78 g/cm³", "Neighbours: Mn1 has 8 O (4 at 2.11 and 4 at 2.56 Å). Mn2 and Mn4 have 6 O (4 at 1.87 to 1.99 and 2 at 2.27 to 2.28 Å) [MnO₆ octahedron, uneven bonds, angles 81 to 101°]. Mn3 has 6 O (2 at 1.91, 2 at 1.99 and 2 at 2.31 Å). Si has 4 O at 1.63 Å [SiO₄ tetrahedron]. O1 has 1 Si at 1.63 Å and 3 Mn (1 at 1.99, 1 at 2.27 and 1 at 2.31 Å). O2 has 4 Mn at 1.91 to 2.28 Å. O3 has 4 Mn (3 at 1.87 to 1.99 and 1 at 2.56 Å). The shortest Mn–Mn distance is 3.10 Å and Mn–Si 3.33 Å.", "Formation energy: −2.041 eV per atom, from antiferromagnetic γ-Mn (space group I4/mmm, not its usual form), Si (space group Fd-3m) and O₂ molecules.", "Magnetism: antiferromagnetic, with no net moment. Spins are parallel out to 3.12 Å, and opposed in half of the Mn2–Mn4 pairs at 3.21 Å and in half of the Mn3–Mn4 pairs at 3.22 Å. The moments within atomic spheres, whose radii are about 0.4 of each atom's shortest bond and so grow with it, are Mn1 ±3.88; Mn2 ±3.06; Mn3 ±3.24 and ±3.05; Mn4 ±3.17; O1 ±0.09 and ±0.02; O2 0.00; O3 0.00 μB. A doubled cell would be over our limit of 80 atoms, so spins that are one cell apart were parallel in every start.", "This is the lowest state found from 12 collinear starts. On the structure relaxed from parallel spins, rougher runs with fewer k-points give the states these energies in meV per Mn, by the share of pairs that are opposed: this order (none of Mn1–Mn4 at 3.10 Å, none of Mn2–Mn3 at 3.12 Å, half of Mn2–Mn4 at 3.21 Å, half at 3.48 Å and none of Mn4–Mn4 at 4.71 Å), −23; none of Mn1–Mn4 at 3.10 Å, none of Mn2–Mn3 at 3.12 Å, half of Mn2–Mn4 at 3.21 Å, half at 3.48 Å and all of Mn4–Mn4 at 4.71 Å, −21; none of Mn1–Mn4 at 3.10 Å, all of Mn2–Mn3 at 3.12 Å, all of Mn2–Mn4 at 3.21 Å, all at 3.48 Å and none of Mn4–Mn4 at 4.71 Å, −18.9; all of Mn1–Mn4 at 3.10 Å, all of Mn2–Mn3 at 3.12 Å, all of Mn2–Mn4 at 3.21 Å, all at 3.48 Å and none of Mn4–Mn4 at 4.71 Å, −8.6; parallel, 0. With each relaxed and with the full k-points, this state lies 31 meV per Mn below parallel spins. The list leaves out further states, from −15.9 up.", "This order shifts atoms by up to 0.08 Å, which is averaged out in the structure above. Before that averaging, half of Mn1 has 8 O (4 at 2.10 to 2.11 and 4 at 2.55 to 2.58 Å) and half has 8 O (4 at 2.11, 2 at 2.47 and 2 at 2.65 Å); half of Mn2 has 6 O (4 at 1.86 to 1.99 and 2 at 2.27 to 2.30 Å) and half has 6 O (4 at 1.85 to 1.99 and 2 at 2.27 to 2.28 Å); half of Mn3 has 6 O (4 at 1.90 to 1.99 and 2 at 2.31 to 2.32 Å) and half has 6 O (4 at 1.92 to 2.00 and 2 at 2.31 Å).", "Band gap (optB88-vdW): 0.16 eV, indirect, from the zone-boundary point k = (0.5, 0.5, 0) to a point near k = (0.31, 0.31, 0). At their nearest, the two edges' k-points lie 0.18 Å⁻¹ apart. The least direct gap is 0.17 eV, at the zone-boundary point k = (0.5, 0.5, 0). Here k is in the reciprocal axes of the conventional cell."]}, "run_times": {"this_calculation": ["The learned potential PET-OMat, first guess at the structure, which DFT may not use (80 atoms): 14 s on 4 vCPUs (AMD EPYC).", "VASP, optB88-vdW single point, 18 runs (80 atoms, spin-polarised): from 19 min (9 k-points, light settings) to 83 min (4×4×4 k-mesh) on 32 vCPUs, summing to 12 h.", "The learned potential PET-OMat, finite-difference Hessian to precondition DFT's relaxation, 3 runs (80 atoms): 17 to 38 s each on 4 vCPUs (AMD EPYC), summing to 74 s.", "VASP, optB88-vdW relaxation, 3 runs (80 atoms, spin-polarised): from 97 min to 2.8 h (both of those: 16 k-points, 5 steps) on 32 vCPUs (AMD EPYC), summing to 6.9 h.", "VASP, optB88-vdW single point with band energies (80 atoms, 32 k-points, bands at 61 k-points, spin-polarised): 8.0 h on 32 vCPUs (AMD EPYC).", "Together these used 849 vCPU-hours."]}}